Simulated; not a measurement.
{"formula": "C6H18B3Cl6N3Si3", "space_group": "R3c", "property": "refractive index and optical absorption", "method": {"name": "r²SCAN+rVV10 by independent particles, moved to HSE06's gap, without excitons, local fields, phonons or spin–orbit coupling", "program": "dft", "known_error": "In our tests on three crystals of molecules or rare-gas atoms the refractive index was 6 to 9% too high, partly because their relaxed cells are denser than the measured ones."}, "notes": ["The onsets rest on HSE06's gap, which is too narrow in such crystals, and leave out excitons, which lower a real edge and so take back much of that error, or reverse it. In our two tests, that gap lay 0.3 and 0.4 eV above the measured edge of absorption.", "The remaining notes are on the crystal's structure and ground state.", "In a crystal of molecules, the gap in r²SCAN+rVV10 was typically 35 to 45% narrower than by G₀W₀ in our tests."], "values": {"refractive_index_at_long_wavelengths": 1.64, "electronic_permittivity": 2.7, "refractive_index_at_589_nm": 1.66, "refractive_index_at_589_nm_by_polarisation": {"across c": 1.69, "along c": 1.61}, "birefringence_at_long_wavelengths": 0.076, "birefringence_at_589_nm": 0.081, "abbe_number": 50, "onset_of_direct_absorption_at_1_per_μm_eV": 6.76, "onset_above_band_gap_eV": 0.04, "onset_of_direct_absorption_at_10_per_μm_eV": 6.81, "direct_absorption_at_589_nm_per_μm": 0, "efficiency_of_an_ideal_solar_cell_0.5_μm_thick_by_direct_absorption_percent": 0.0}, "structure": {"cell": {"a": 16.765, "c": 12.107}, "sites": [["N", "18b", 0.005, 0.0862, 0], ["H", "18b", 0.0085, 0.1481, -0.0023], ["H", "18b", 0.0494, 0.234, 0.5294], ["H", "18b", 0.0604, 0.5415, 0.9653], ["H", "18b", 0.0782, 0.2511, 0.179], ["H", "18b", 0.0792, 0.1591, 0.7488], ["H", "18b", 0.1659, 0.4272, 0.2011], ["Si", "18b", 0.1263, 0.4442, 0.0142], ["B", "18b", 0.0893, 0.0052, 0.4993], ["C", "18b", 0.0821, 0.2249, 0.2601], ["C", "18b", 0.1582, 0.4807, 0.1588], ["Cl", "18b", 0.0201, 0.3636, 0.6741], ["Cl", "18b", 0.1981, 0.4281, 0.4436]], "relaxed_in": "r²SCAN+rVV10", "starting_structure": "a measured one from the Crystallography Open Database"}, "ground_state": {"method": "r²SCAN+rVV10", "program": "dft", "energy_above_hull_meV_per_atom": 49, "magnetic_order": "none"}, "notes_on_the_results": {"notes": ["Every transition is moved up by 0.92 eV, which makes the least direct gap 6.75 eV, as in HSE06. The band gap in HSE06 is 6.72 eV, and without phonons nothing is absorbed between the two.", "The transition across r²SCAN+rVV10's least direct gap, at Γ, is forbidden or nearly so: its Kane energy 2|p|²/m is under 0.01 eV. The first transition at that point whose mean Kane energy is 1 eV or more lies 0.25 eV higher. But absorption is strong just above that gap, so the transition across the least direct gap doesn't describe the edge.", "Some polarisation reaches 1 per μm at 6.76 eV, and at 6.86 eV all of them do, a spread of 0.10 eV. By axis, it is first reached at 6.76 eV across c and 6.86 eV along c.", "Up to 14 eV, the mean ε₂, smoothed by 0.1 eV, has peaks of 2.1 at 7.0 eV and 4.8 at 11.1 eV.", "The remaining notes are on the crystal's structure and ground state.", "Its volume ends 8% smaller than in the measured structure from which it began. The calculation leaves out thermal and zero-point expansion."]}, "run_times": {"this_property": ["HSE06 single point (78 atoms, 2×2×2 k-mesh): 33 s on 32 vCPUs (Intel Xeon).", "r²SCAN+rVV10 single point with independent-particle optics (78 atoms, 3×3×3 k-mesh, 351 bands, k·p interpolation between the k-points): 89 s on 16 vCPUs (Intel Xeon).", "r²SCAN+rVV10 single point with independent-particle optics (78 atoms, 3×3×3 k-mesh, 1 k-point for the optics, 151 empty bands): 48 s on 16 vCPUs (Intel Xeon).", "Together these used 54 vCPU-minutes."]}}